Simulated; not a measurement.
{"formula": "Ti2Mo2C3", "space_group": "C2/m", "property": "plasma frequency and Fermi velocity", "method": {"name": "r²SCAN", "program": "The DFT code and BoltzTraP2 26.3.1", "known_error": "In our tests on 28 metals, its plasma frequencies missed the measured ones by 13% in the median and were mostly too high, most of all in the magnets Fe and FeSn, at 1.7 and 2.6 times the measured."}, "notes": ["BoltzTraP2 interpolated the bands from 781 irreducible k-points. The sums over the Fermi surface are at 300 K, without spin–orbit coupling. The plasma frequency is Drude's, unscreened. All electrons are taken to have one mean free path λ, which isn't calculated. Correlations that make electrons heavier are left out."], "values": {"plasma_frequency_eV": 4.08, "rms_fermi_velocity_1e5_m_per_s": 3.99, "resistivity_times_mean_free_path_1e-16_ohm_m2": 12.6, "lowest_plasma_frequency_eV": 3.81, "highest_plasma_frequency_eV": 4.36, "resistivity_times_mean_free_path_along_best_axis_1e-16_ohm_m2": 11.7, "resistivity_times_mean_free_path_along_worst_axis_1e-16_ohm_m2": 14.0}, "structure": {"cell": {"a": 10.008, "b": 3.067, "c": 5.309, "beta": 100.15}, "sites": [["Ti", "4i", 0.1324, 0, 0.3706], ["Mo", "4i", 0.3727, 0, 0.1053], ["C", "2a", 0, 0, 0], ["C", "4i", 0.2504, 0, 0.7426]], "relaxed_in": "r²SCAN", "starting_structure": "a calculated one from the Alexandria database"}, "ground_state": {"method": "r²SCAN", "program": "dft", "energy_above_hull_meV_per_atom": 127, "magnetic_order": "none"}, "notes_on_the_results": {"notes": ["The plasma frequency is 4.36 eV along b, 4.06 at 16° from [101] and 3.81 at 18° from [10−1], with a root mean square of 4.08. On their own k-mesh, these sums have 0.46 states per eV and atom at the Fermi level.", "The resistivity times λ is 11.7 × 10⁻¹⁶ Ω m² along b, 12.3 at 14° from a and 14.0 at 14° from the normal to the ab plane, with a harmonic mean of 12.6.", "The remaining notes are on the crystal's structure and ground state.", "Another structure of this formula, one from Alexandria in space group C2/m too but with its atoms arranged differently, lies 92 meV per atom below the crystal."]}, "run_times": {"this_property": ["r²SCAN single point with band energies, 3 runs (7 atoms, 588 k-points): from 8 s (bands at 262 k-points) to 11 s (bands at 781 k-points) on 16 vCPUs (AMD EPYC), summing to 29 s.", "BoltzTraP2, band interpolation and Boltzmann transport, 2 runs (7 atoms, 5 bands): 6 s (262 irreducible k-points) and 8 s (781 irreducible k-points) on 4 vCPUs (AMD EPYC).", "Together these used 8.7 vCPU-minutes."]}}